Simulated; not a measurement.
{"fragment": "SiI2CH3", "formula": "SiCH3I2", "face": "C49-TiSi₂(021)", "about": "Part of a network of reactions for the thermal atomic layer deposition of TiSi2 on itself. The slab was cut from the crystal at rev-vdW-DF2's lattice (a = 3.537, b = 13.585, c = 3.572 Å), and is 8.6 Å thick, with its lowest 56% of atoms held and Si outermost. In rev-vdW-DF2 it had the lowest surface energy, by only 0.1%, of 34 endings of 9 low-index faces that aren't polar, each in its smallest cell, at chemical potentials midway between those of the film's equilibria with its two neighbouring solids. In rev-vdW-DF2's tests of this slab with Cl, CO and an adatom, a finer k-mesh than the energies' moved an energy of adsorption by up to 0.010 eV (0.7%), a wider cell (where the site was the same) by 0.01 eV (0.8%), and more held layers by 0.04 eV (3.3%), where the percentages are of those energies' mean size. By rev-vdW-DF2's static energies this ending would take up more Si even at the film's Si-poor limit, so a lone fragment here binds to a face that would probably be partly covered. The solid TiSi2 of a cycle's reactions is the usual form, against which this one's static energy is -0.015 eV an atom in rev-vdW-DF2. The film is taken to be this form of the crystal, though it may grow in another, or be amorphous.", "method": "Plane-wave PAW DFT. rev-vdW-DF2 made the structures and vibrations, from starts that learned potentials proposed, and r²SCAN+rVV10, optB88-vdW and RPBE are single points on those structures. optB88-vdW is close kin to rev-vdW-DF2, so their agreement shows little, and RPBE has no dispersion, so it binds large fragments too weakly. A star marks what is adsorbed. Each fragment is alone in its cell on a clean face, where a film that grows is crowded and rough. Energies are electronic, with no zero-point energy unless they say so. The slab is Ti30Si60, with its lowest 50 atoms held, in a cell of 1.36 nm² by 27.5 Å, with a dipole correction. Its k-mesh is 2×2 shifted for structures and 3×3 for energies, which are extrapolated from a Gaussian smearing of 0.2 eV. Each energy had a search for lower electronic states. rev-vdW-DF2's also tested for a magnet, and the other methods have spin only where it found one. Free molecules and solids were relaxed in rev-vdW-DF2 too, in cells and meshes of their own, and each method has one cutoff for them and the slab. Atoms count as bonded within 1.22 times the sum of their covalent radii plus 0.1 Å, and hollows of different stacking aren't told apart. Wavenumbers are with the slab held still, so by the reduced mass the stretch of a bond to one of its atoms is too low, by up to about half where that atom is much the lighter.", "search": "The learned potential PET-MAD relaxed 112 starts, which were made by docking it at random sites. It then tried 64 changes to the lowest. Another learned potential relaxed 144 more starts. DFT relaxed 5 of the proposed structures.", "known_errors": ["Against 9 binding energies of H, O and small molecules on Ru, Rh and Ir, derived from measurements, the mean absolute error was 0.33 eV (29% of the mean size) in rev-vdW-DF2, 0.49 (43%) in r²SCAN+rVV10, 0.33 (29%) in optB88-vdW and 0.29 (25%) in RPBE. In rev-vdW-DF2, all of them were too strong. RPBE's error is mostly that of NH₃ and two alkanes, which it binds too weakly or not at all. In rev-vdW-DF2, 7 differences between them of over 0.2 eV (0.61 on average) were 25% off, and 100% had the right sign. So rev-vdW-DF2 missed our pass mark (0.2 eV and 25%, with differences under 50% off and 85% right in sign). Trends between faces are barely tested. No measured case had a halogen, a precursor or a large ligand, or was on Mo or a compound.", "A random 75 early fragments were searched again, about three times as hard and from another seed. In rev-vdW-DF2 that found a state over 0.1 eV lower (3% of a mean formation energy) in 6 of them, by at most 0.8 eV. The larger ones among them had had about 50 to 65 starts on PET-MAD, where later ones have 112."], "first_starts_that_became_something_else_on_PET-MAD": {"SiCH3* + 2 I*": 29, "SiICH3* + I*": 15}, "formation_energy_eV": {"reaction": "CH4(g) + SiH4(g) + 2 HI(g) → SiI2CH3* + 3.5 H2(g)", "rev-vdW-DF2": -2.31, "r²SCAN+rVV10": -2.4, "optB88-vdW": -2.39, "RPBE": -1.1, "range": "1.30 eV, 63% of their mean size (0.09 eV without RPBE)", "signs": "agree"}, "in_rev-vdW-DF2": {"bonded": "Si to 1 Si", "bonds_to_the_slab_Å": {"Si5–Si(s)": [2.37]}, "own_bonds_Å": {"C1–H2": 1.1, "C1–H3": 1.1, "C1–H4": 1.1, "C1–Si5": 1.87, "Si5–I6": 2.49, "Si5–I7": 2.54}, "bader_charge_e": -0.09, "bader_charges_e": {"C1": -0.73, "H2": 0.04, "H3": 0.03, "H4": 0.04, "Si5": 1.44, "I6": -0.48, "I7": -0.42}, "work_function_eV": {"clean": 4.95, "with_it": 4.74}, "largest_move_of_a_slab_atom_Å": 0.16, "wavenumbers_cm-1": "10 22 27 51 59 86 145 154 179 212 307 344 680 769 774 1223 1383 1383 2935 3019 3033", "poses_and_their_eV_above_it_on_the_structures_mesh": [["Si to 1 Si", 0.0], ["Si to 1 Si; I to 1 Si and 2 Ti", 0.02], ["Si to 1 Si; I to 2 Ti", 0.02], ["Si to 1 Si; I to 1 Si and 1 Ti", 0.04]], "structure_Å": "C1 0.00 0.00 2.78; H2 -0.10 0.00 3.87; H3 0.66 0.83 2.48; H4 0.45 -0.95 2.45; Si5 -1.68 0.23 1.99; I6 -2.63 2.31 2.96; I7 -3.11 -1.64 2.93; Si(s) -1.93 0.05 -0.36"}, "run_times": ["a search for a fragment's poses with the learned potential PET-MAD (97 atoms): 472 s on 16 vCPUs (Intel Xeon).", "relaxations with a learned potential, and not DFT (97 atoms): 21 s on one shared H100.", "rev-vdW-DF2 relaxation of a slab, 6 runs (90 to 97 atoms): 52 to 310 s each on 16 vCPUs (AMD EPYC, Intel Xeon).", "rev-vdW-DF2 single point on a slab, with a search for lower electronic states, 4 runs (90 to 97 atoms): 22 to 629 s each on 16 vCPUs (AMD EPYC, Intel Xeon).", "r²SCAN+rVV10 single point on a slab, with a search for lower electronic states, 2 runs (90 to 97 atoms): 124 to 520 s each on 16 vCPUs (AMD EPYC, Intel Xeon).", "optB88-vdW single point on a slab, with a search for lower electronic states, 2 runs (90 to 97 atoms): 68 to 71 s each on 16 vCPUs (AMD EPYC, Intel Xeon).", "RPBE single point on a slab, with a search for lower electronic states, 2 runs (90 to 97 atoms): 38 to 45 s each on 16 vCPUs (AMD EPYC).", "rev-vdW-DF2 force constants of an adsorbate by finite differences in the DFT code, 2 runs (97 atoms): 284 to 403 s each on 16 vCPUs (AMD EPYC)."]}